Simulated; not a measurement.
{"formula": "RbLiMo3O10", "space_group": "Pnma", "property": "effective masses", "method": {"name": "r²SCAN without spin–orbit coupling or phonons, as the bare bands' conductivity masses, averaged over each edge's carriers at 300 K", "program": "The DFT code and BoltzTraP2 26.3.1", "known_error": "We have no test on bands as narrow as its holes', whose masses depend strongly on the functional, and whose real carriers often hop as small polarons, while in our tests the electrons' masses of 12 semiconductors were 8% off HSE06's."}, "notes": ["A carrier's mass is the harmonic mean over directions.", "The distance to the next band is the least at one k-point, among the states within 0.1 eV of the edge.", "A density-of-states mass gives the effective density of states at 300 K, and can lie under the conductivity mass where a band isn't parabolic.", "Values are capped at 50 mₑ. A heavier mass is only rough, and the interpolation's noise can make it far too light.", "Coordinates of k are in the reciprocal axes of the conventional cell.", "The remaining notes are on the crystal's structure and ground state.", "In a wide-gap oxide of Ti, V, Nb, Ta, Mo or W, the gap in r²SCAN is typically 0 to 15% below the measured edge of absorption, by our tests."], "values": {"electron_mass_mₑ": 2.5, "electron_masses_by_direction_mₑ": {"along b": 0.84, "along a": "over 50", "along c": "over 50"}, "electron_density_of_states_mass_mₑ": 9.9, "effective_density_of_conduction_states_at_300_K_per_cm3": 7.9e+20, "conduction_bottom_at": "zone-boundary point k = (0, 0.5, 0.5)", "distance_to_the_next_conduction_band_eV": 0.0, "hole_mass_mₑ": 6.3, "hole_masses_by_direction_mₑ": {"along b": 3.1, "along a": 11, "along c": 15}, "hole_density_of_states_mass_mₑ": 5.3, "effective_density_of_valence_states_at_300_K_per_cm3": 3e+20, "valence_top_at": "Γ", "distance_to_the_next_valence_band_eV": 0.0}, "structure": {"cell": {"a": 8.643, "b": 7.542, "c": 13.705}, "sites": [["Rb", "4c", 0.0966, 0.25, 0.0979], ["Li", "4c", 0.0605, 0.25, 0.8489], ["Mo", "4c", 0.1745, 0.25, 0.5993], ["Mo", "8d", 0.1318, 0.0016, 0.3977], ["O", "4c", 0.1299, 0.25, 0.4339], ["O", "4c", 0.1558, 0.25, 0.7236], ["O", "4c", 0.372, 0.25, 0.5766], ["O", "4c", 0.418, 0.25, 0.9111], ["O", "8d", 0.1008, 0.0323, 0.2765], ["O", "8d", 0.1142, 0.0132, 0.5657], ["O", "8d", 0.1723, 0.0428, 0.9087]], "relaxed_in": "r²SCAN", "starting_structure": "a measured one from the Crystallography Open Database"}, "ground_state": {"method": "r²SCAN", "program": "dft", "energy_above_hull_meV_per_atom": 0, "magnetic_order": "none"}, "notes_on_the_results": {"notes": ["Electrons, whose edge lies at the zone-boundary point k = (0, 0.5, 0.5): 0.84 mₑ along b, 140 along a and 320 along c, with a harmonic mean of 2.51. Their density-of-states mass, with all bands and valleys, is 9.94 mₑ. Two bands meet at the edge, to within 5 meV."]}, "run_times": {"this_property": ["r²SCAN single point with band energies, 5 runs (60 atoms, 12 k-points): from 15 s (bands at 20 k-points) to 3.1 min (bands at 320 k-points) on 16 vCPUs (AMD EPYC), summing to 9.3 min.", "BoltzTraP2, band interpolation and Boltzmann transport (60 atoms, 20 bands, 273 irreducible k-points): 5 s on 4 vCPUs (AMD EPYC).", "Together these used 2.5 vCPU-hours."]}}